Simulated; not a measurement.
{"formula": "RbLiNpCl6", "space_group": "P-31c", "property": "magnetic ordering temperature, exchange couplings and magnons", "method": {"name": "r²SCAN+U (U = 1 eV on Np) fit to collinear orders' energies, with a classical Monte Carlo", "program": "The DFT code and UppASD 6.0.2", "known_error": "Our tests had too few crystals with such spins to give its error."}, "notes": ["These values belong to the calculated collinear order, which may well not be the real one, and another order would have others.", "The couplings are from the energies of collinear orders, with the relaxed crystal held. 9 runs were made, in cells of up to 36 atoms. The k-meshes have 8 to 32 points.", "The Curie–Weiss temperature is much rougher than an ordering temperature, and can have the wrong sign where couplings compete.", "With the same couplings, quantum spins S would have mean-field and Curie–Weiss temperatures (S + 1)/S times as large as these classical ones.", "With a U the couplings and magnons may still be too strong. Classical spins order too low, which can hide that in the temperature.", "The remaining notes are on the crystal's structure and ground state.", "The ground state's moments on neptunium are the spins alone, without the orbital moments that spin–orbit coupling brings. The real moments on neptunium, and their order, may be quite different, or they may vanish.", "With spin–orbit coupling a gap in r²SCAN+U is usually too narrow, so it needn't be nearer the real one than the gap without.", "r²SCAN+U can choose the wrong magnetic order, or give one to a crystal that really has none."], "caution": "Some of these results are doubtful; see the notes after them.", "values": {"curie_temperature_K": null}, "structure": {"cell": {"a": 6.747, "c": 14.658}, "sites": [["Rb", "2b", 0, 0, 0], ["Li", "2c", "1/3", "2/3", 0.25], ["Np", "2d", "2/3", "1/3", 0.25], ["Cl", "12i", -0.0022, 0.3658, 0.6485]], "relaxed_in": "r²SCAN+U (U = 1 eV on Np)", "starting_structure": "a calculated one from the Alexandria database"}, "ground_state": {"method": "r²SCAN+U", "program": "dft", "energy_above_hull_meV_per_atom": 0, "magnetic_order": "ferromagnetic", "kind_of_order_is_decided_in_this_method": false}, "notes_on_the_results": {"notes": ["Because of the f moments of Np, none of the figures below is given as a value.", "They are fitted to E = −Σ J e·e over pairs of unit vectors, so a positive J favours parallel spins. There are 2 couplings, out to 8.3 Å, which take in those of longer bonds. Of the couplings, 1 is too small to tell from none, and taken as none. The fit misses the energies by 0.00 meV per spin, where those energies span 0.07 meV per spin. The spins are Np 3.0 μB, by the orders' net moments. Spin–orbit coupling is left out, and the functional describes the f moments of Np badly, so what follows may be far from the truth.", "The chief couplings in meV, each with the first atom's number of such neighbours: Np–Np +0.02 (6 at 6.75 Å).", "All of one atom's couplings add up to: Np +0.10 meV.", "In the model this order is stable against every small turn, so no spiral, canting or other order lies lower.", "In a classical Monte Carlo (UppASD) it orders at 0.20 K, against 0.41 K in mean field. In one direction its order has next to no stiffness, since its layers or chains are hardly coupled or since couplings cancel, and a lone layer or chain of such spins never quite orders. So the Monte Carlo's figure is only an estimate: the temperature at which the order spreads across the finite sample that was simulated, or across one of its layers. Whether and where the real crystal orders would depend on its anisotropy and on quantum fluctuations, which are left out. The Curie–Weiss temperature is +0.41 K for these classical spins.", "Magnons, by UppASD's linear spin-wave theory without anisotropy: their band is 0.10 meV wide, and some spins twist almost freely, at least in one direction, so no stiffness is given for the long waves.", "The remaining notes are on the crystal's structure and ground state.", "The magnetic order is undecided, since the lowest states are too close to rank with confidence."]}, "run_times": {"this_property": ["r²SCAN+U single point, 2 runs (18 atoms, 32 k-points, spin-polarised): 97 s to 2.0 min each on 4 vCPUs (Intel Xeon).", "r²SCAN+U single point, 7 runs (36 atoms, spin-polarised): from 38 s (16 k-points) to 71 s (12 k-points) on 16 vCPUs (Intel Xeon), summing to 6.3 min.", "UppASD, classical Heisenberg Monte Carlo temperature scan with the model's ground state and spin waves (2 spins and 6 couplings per cell, supercells of some thousands of spins): 60 s on 16 vCPUs (AMD EPYC).", "Together these used 2.2 vCPU-hours."]}}